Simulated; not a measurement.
{"formula": "Ge2Sb2Se5", "space_group": "P-3m1", "property": "one free layer's structure and bands, and the energy to peel it off the crystal", "method": {"name": "r²SCAN+rVV10, with HSE06 for the gap that is marked so", "program": "dft", "known_error": "In our tests its exfoliation energies lay within the wide scatter of measurements for three crystals and 35% under the one measurement for a fourth, the gaps of 11 monolayers were on average a fifth narrower than tunnelling spectra give on a substrate (which itself narrows them), and the ionisation energies of three dichalcogenides were within 0.15 eV of the usual values on a substrate, so that with the narrow gaps their affinities came out 0.4 to 0.6 eV too large, while wide-gap BN's ionisation energy was 1.5 eV too small. Those tests were all without HSE06."}, "notes": ["The layer's other figures leave out spin–orbit coupling.", "The shortest contact between the crystal's layers is Se–Se.", "The layer was relaxed with about 14 Å of vacuum between its images, keeping its symmetry, and wasn't tested for distortions or unstable vibrations. Its cell is converged to about 0.3% by its stress, with any steps made between relaxations in fixed cells.", "The space group and the ground state are the bulk crystal's, as are the sizes of the errors in the later notes, though their warnings about the method hold for the layer too.", "The remaining notes are on the crystal's structure and ground state.", "The ground state's two gaps alone don't show whether spin–orbit coupling has inverted the bands."], "caution": "Some of these results are doubtful; see the notes after them.", "structure": {"free_layer": {"layer_group_in_its_standard_setting": "p-3m1", "cell": {"a": 3.991, "b": 3.991, "gamma": 120.0}, "columns": ["element", "x", "y", "height_Å"], "atoms": [["Ge", 0.3333, 0.6667, -1.619], ["Ge", 0.6667, 0.3333, 1.619], ["Sb", 0.0, 0.0, -5.118], ["Sb", 0.0, 0.0, 5.118], ["Se", 0.3333, 0.6667, -6.662], ["Se", 0.6667, 0.3333, -3.197], ["Se", 0.0, 0.0, 0.0], ["Se", 0.3333, 0.6667, 3.197], ["Se", 0.6667, 0.3333, 6.662]], "relaxed_in": "r²SCAN+rVV10"}, "bulk_crystal": {"cell": {"a": 3.997, "c": 16.174}, "sites": [["Ge", "2d", "1/3", "2/3", 0.0998], ["Sb", "2c", 0, 0, 0.3156], ["Se", "1a", 0, 0, 0], ["Se", "2d", "1/3", "2/3", 0.4114], ["Se", "2d", "1/3", "2/3", 0.8027]], "relaxed_in": "r²SCAN+rVV10", "starting_structure": "a calculated one, made by putting other elements into a structure from the Materials Project or the Crystallography Open Database and relaxing it with the learned potential PET-OMat"}}, "values": {"exfoliation_energy_meV_per_Å2": 19.6, "exfoliation_energy_meV_per_atom": 30, "layer_band_gap_eV": 0.72, "layer_gap_is_direct": null, "layer_least_direct_gap_eV": 0.76, "layer_least_direct_gap_at": "Γ", "layer_band_gap_hse06_eV": 0.92, "layer_band_gap_with_spin_orbit_eV": 0.64, "layer_ionisation_energy_eV": 5.3, "layer_electron_affinity_eV": 4.58, "layer_magnetic_order": "none", "layer_thickness_between_outermost_nuclei_Å": 13.32, "layer_strain_when_freed_percent": -0.2, "layer_spacing_in_the_crystal_Å": 16.17, "shortest_contact_between_layers_Å": 3.68}, "ground_state": {"method": "r²SCAN+rVV10", "program": "dft", "energy_above_hull_meV_per_atom": 41, "magnetic_order": "none"}, "notes_on_the_results": {"notes": ["The layer's gap comes out indirect, with its valence top at a point 0.7 of the way from Γ to M and its conduction bottom at Γ, but by under 0.1 eV, too little for the method to settle.", "In HSE06, by the DFT code, at the same positions and without spin–orbit coupling, the layer's gap is 0.92 eV, direct or nearly so. The crystal's gap in HSE06 is 0.46 eV.", "In the DFT code's r²SCAN+rVV10, the layer's gap is 0.64 eV with spin–orbit coupling and 0.72 eV without.", "The remaining notes are on the crystal's structure and ground state.", "In r²SCAN+rVV10, a gap as narrow as this crystal's is often half the real one, or less."]}, "run_times": {"this_property": ["r²SCAN+rVV10 single point, 7 runs (9 atoms): from 9 s (64 k-points, cell with vacuum) to 23 s (192 k-points) on 4 vCPUs, summing to 93 s.", "r²SCAN+rVV10 single point (9 atoms, 192 k-points): 9 s on 16 vCPUs (AMD EPYC).", "r²SCAN+rVV10 relaxation in a fixed cell, 3 runs (9 atoms, 64 k-points, cell with vacuum): from 7 s (6 steps) to 8 s (5 steps) on 16 vCPUs (AMD EPYC), summing to 23 s.", "r²SCAN+rVV10 single point with band energies, 2 runs (9 atoms, 64 k-points, bands at 53 k-points, cell with vacuum): 8 s each on 16 vCPUs (AMD EPYC).", "r²SCAN+rVV10 single point with band energies, 2 runs (9 atoms, 64 k-points, bands at 34 k-points, cell with vacuum): 15 to 22 s each on 4 vCPUs (Intel Xeon).", "HSE06 single point with band energies, 2 runs (9 atoms): 35 s (98 k-points, bands at 3 k-points) and 38 s (49 k-points, bands at 4 k-points, cell with vacuum) on 16 vCPUs (AMD EPYC).", "r²SCAN+rVV10+SOC single point with band energies (9 atoms, 49 k-points, bands at 10 k-points, cell with vacuum): 14 s on 16 vCPUs (AMD EPYC).", "Together these used 45 vCPU-minutes."]}}